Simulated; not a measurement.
{"formula": "Gd3InO6", "space_group": "Cmc2_1", "property": "phonon spectrum", "method": {"name": "harmonic phonons by finite displacements in r²SCAN", "program": "The DFT code for the forces and phonopy 4.13 for the interpolation, with our own scripts for the force constants and sums", "known_error": "In our tests of r²SCAN on magnetic insulators, mostly with a U, the highest optical frequency at Γ, without any longitudinal shift, was typically 1% from the measured one and at worst 35% (17 crystals), and the entropy, which lacks the spins' part, up to 22% too low (4)."}, "notes": ["The force constants are from frozen waves at 6 distinct wavevectors, on a superlattice that is at least 11 Å across.", "The LO–TO splitting is from Born charges and ε∞ found by perturbation theory with PBEsol, on the crystal as relaxed in PBEsol, so the longitudinal modes and the highest frequency are less sure than the rest.", "The optical frequencies at Γ are without the shift of the longitudinal modes.", "The sums over the modes are given whether or not the crystal survives to each temperature, and leave out anharmonicity, thermal expansion and the spins' part.", "An instability between the calculated wavevectors could be missed, as could a weak one to a uniform strain.", "The Debye temperature is that of a Debye spectrum with the same mean frequency, and can lie far from the usual one, which rests on the sound waves.", "The dispersion's lines are in the reciprocal axes of the conventional cell, and run from Γ up to the wave that doubles the primitive cell. A point with * is interpolated, which is least sure for the lowest branches, and can make a real mode imaginary. At ζ = 0 the longitudinal modes have their shift for that direction.", "Wavevectors q are in the reciprocal axes of the conventional cell. After ≡ comes the shortest equivalent one.", "The remaining notes are on the crystal's structure and ground state.", "The gap in r²SCAN is typically 20 to 30% too narrow, by our tests.", "r²SCAN can choose the wrong magnetic order, or give one to a crystal that really has none."], "caution": "The crystal's structure or ground state is in some doubt; see the notes after the results.", "structure": {"cell": {"a": 9.037, "b": 11.318, "c": 5.633}, "sites": [["Gd", "4a", 0, 0.1014, 0], ["Gd", "8b", 0.1957, 0.3939, 0.0521], ["In", "4a", 0, 0.3166, 0.5689], ["O", "4a", 0, 0.2807, 0.2169], ["O", "4a", 0, 0.4734, 0.7641], ["O", "8b", 0.1604, 0.0176, 0.2757], ["O", "8b", 0.1635, 0.2347, 0.7705]], "relaxed_in": "r²SCAN", "starting_structure": "a calculated one from the Alexandria database"}, "values": {"has_imaginary_modes": false, "highest_frequency_cm-1": 629, "optical_frequencies_at_gamma_cm-1": [59, 65, 89, 105, 108, 108, 114, 119, 120, 122, 128, 134, 139, 147, 153, 157, 173, 174, 194, 208, 223, 223, 226, 234, 267, 269, 272, 278, 305, 310, 317, 328, 328, 346, 347, 360, 361, 361, 364, 386, 387, 388, 396, 409, 446, 468, 493, 493, 503, 524, 535, 542, 549, 558, 593, 596, 604], "highest_longitudinal_frequency_at_gamma_cm-1": 629, "frequencies_at_zone_boundary_cm-1": {"q = (1/2, 1/2, 0)": [53, 54, 61, 63, 87, 90, 95, 106, 108, 112, 112, 122, 124, 124, 134, 146, 146, 152, 160, 169, 183, 187, 202, 205, 217, 241, 252, 266, 270, 284, 301, 311, 315, 320, 328, 342, 345, 348, 351, 359, 360, 365, 392, 397, 410, 414, 440, 462, 466, 490, 503, 518, 526, 544, 550, 551, 592, 592, 596, 604], "q = (1, 0, 0) ≡ (0, 1, 0)": [56, 64, 68, 72, 79, 90, 91, 98, 98, 105, 118, 119, 126, 144, 145, 146, 149, 161, 165, 177, 180, 181, 183, 191, 216, 225, 228, 231, 256, 290, 300, 307, 317, 323, 334, 340, 345, 351, 359, 364, 372, 374, 390, 395, 409, 416, 434, 456, 464, 490, 517, 522, 529, 541, 551, 562, 571, 588, 595, 617], "q = (0, 0, 1/2)": [61, 61, 63, 63, 77, 77, 94, 94, 100, 100, 114, 114, 130, 130, 145, 145, 163, 163, 170, 170, 179, 179, 207, 207, 232, 232, 268, 268, 270, 270, 291, 291, 323, 323, 340, 340, 348, 348, 368, 368, 383, 383, 404, 404, 410, 410, 461, 461, 476, 476, 499, 499, 515, 515, 534, 534, 582, 582, 623, 623], "q = (1, 0, 1/2)": [62, 62, 90, 90, 96, 96, 105, 105, 110, 110, 117, 117, 127, 127, 131, 131, 161, 161, 167, 167, 178, 178, 193, 193, 231, 231, 248, 248, 276, 276, 313, 313, 319, 319, 337, 337, 352, 352, 379, 379, 384, 384, 402, 402, 402, 402, 458, 458, 472, 472, 498, 498, 535, 535, 538, 538, 576, 576, 611, 611], "q = (1/2, 1/2, 1/2)": [65, 65, 80, 80, 94, 94, 101, 101, 105, 105, 113, 113, 130, 130, 144, 144, 158, 158, 164, 164, 177, 177, 200, 200, 246, 246, 266, 266, 284, 284, 296, 296, 321, 321, 332, 332, 354, 354, 360, 360, 378, 378, 402, 402, 412, 412, 460, 460, 479, 479, 494, 494, 516, 516, 549, 549, 576, 576, 614, 614]}, "dispersion_cm-1": {"(ζ, 0, 0)": {"ζ = 0": [0, 0, 0, 59, 65, 89, 105, 108, 108, 114, 119, 120, 122, 128, 134, 142, 147, 153, 157, 173, 174, 195, 208, 223, 223, 226, 235, 269, 272, 278, 305, 310, 317, 328, 328, 346, 347, 351, 361, 361, 364, 381, 387, 388, 396, 409, 439, 468, 468, 493, 493, 503, 524, 535, 549, 558, 588, 593, 596, 604], "ζ = 1/2*": [42, 43, 65, 77, 85, 89, 93, 98, 99, 114, 118, 122, 125, 133, 137, 148, 148, 149, 163, 169, 170, 188, 206, 206, 213, 241, 245, 265, 266, 292, 302, 314, 317, 325, 325, 333, 342, 344, 356, 359, 375, 376, 377, 389, 412, 419, 437, 455, 476, 495, 499, 516, 523, 539, 549, 555, 592, 593, 594, 606], "ζ = 1": [56, 64, 68, 72, 79, 90, 91, 98, 98, 105, 118, 119, 126, 144, 145, 146, 149, 161, 165, 177, 180, 181, 183, 191, 216, 225, 228, 231, 256, 290, 300, 307, 317, 323, 334, 340, 345, 351, 359, 364, 372, 374, 390, 395, 409, 416, 434, 456, 464, 490, 517, 522, 529, 541, 551, 562, 571, 588, 595, 617]}, "(0, ζ, 0)": {"ζ = 0": [0, 0, 0, 59, 65, 89, 105, 108, 109, 114, 120, 120, 122, 128, 134, 139, 148, 153, 157, 173, 176, 194, 208, 223, 223, 227, 234, 267, 269, 278, 305, 306, 317, 328, 328, 346, 347, 360, 361, 361, 364, 383, 386, 387, 388, 408, 446, 451, 468, 493, 497, 524, 535, 542, 549, 555, 558, 593, 603, 606], "ζ = 1/2*": [35, 36, 62, 70, 83, 83, 98, 100, 107, 107, 115, 116, 127, 135, 137, 142, 150, 152, 167, 172, 176, 187, 200, 210, 220, 221, 232, 258, 261, 282, 301, 309, 314, 319, 338, 343, 351, 355, 356, 360, 362, 370, 387, 394, 409, 413, 444, 451, 463, 489, 506, 522, 538, 544, 551, 554, 568, 589, 599, 613], "ζ = 1": [56, 64, 68, 72, 79, 90, 91, 98, 98, 105, 118, 119, 126, 144, 145, 146, 149, 161, 165, 177, 180, 181, 183, 191, 216, 225, 228, 231, 256, 290, 300, 307, 317, 323, 334, 340, 345, 351, 359, 364, 372, 374, 390, 395, 409, 416, 434, 456, 464, 490, 517, 522, 529, 541, 551, 562, 571, 588, 595, 617]}, "(0, 0, ζ)": {"ζ = 0": [0, 0, 0, 59, 68, 89, 105, 108, 108, 114, 119, 120, 122, 128, 134, 139, 147, 153, 166, 174, 174, 194, 209, 223, 226, 227, 234, 267, 272, 272, 278, 305, 310, 328, 328, 346, 346, 355, 360, 361, 364, 376, 386, 388, 396, 409, 446, 468, 493, 493, 500, 503, 524, 535, 542, 549, 559, 596, 604, 629], "ζ = 1/4*": [34, 35, 61, 71, 84, 90, 95, 98, 104, 107, 109, 114, 123, 126, 129, 148, 154, 155, 167, 176, 188, 190, 211, 211, 226, 235, 246, 266, 272, 274, 276, 307, 315, 326, 336, 342, 345, 360, 361, 364, 367, 390, 391, 392, 395, 412, 448, 471, 484, 485, 496, 504, 520, 526, 538, 542, 567, 594, 611, 628], "ζ = 1/2": [61, 61, 63, 63, 77, 77, 94, 94, 100, 100, 114, 114, 130, 130, 145, 145, 163, 163, 170, 170, 179, 179, 207, 207, 232, 232, 268, 268, 270, 270, 291, 291, 323, 323, 340, 340, 348, 348, 368, 368, 383, 383, 404, 404, 410, 410, 461, 461, 476, 476, 499, 499, 515, 515, 534, 534, 582, 582, 623, 623]}}, "density_of_states": {"bin_width_cm-1": 40, "percent_of_modes": [0, 6, 13, 10, 8, 5, 6, 7, 9, 9, 4, 5, 5, 6, 4, 3]}, "mean_frequency_cm-1": 294, "mean_frequency_by_element_cm-1": {"Gd": 139, "In": 166, "O": 393}, "debye_temperature_of_the_mean_frequency_K": 565, "widest_gap_cm-1": 14, "branch_groups": [{"branches": 46, "range_cm-1": [0, 420], "kinetic_energy_percent": {"O": 49, "Gd": 39, "In": 12}}, {"branches": 14, "range_cm-1": [434, 629], "kinetic_energy_percent": {"O": 95}}], "zero_point_energy_meV_per_atom": 54.7, "vibrational_free_energy_meV_per_atom": {"50 K": 54, "100 K": 52, "200 K": 40, "298 K": 20, "600 K": -80, "1000 K": -270}, "vibrational_entropy_J_per_K_mol_atoms": {"50 K": 2.0, "100 K": 6.7, "200 K": 16.0, "298 K": 23.5, "600 K": 39.2, "1000 K": 51.5}, "isochoric_heat_capacity_J_per_K_mol_atoms": {"50 K": 4.2, "100 K": 9.7, "200 K": 17.1, "298 K": 20.5, "600 K": 23.7, "1000 K": 24.5}, "isochoric_specific_heat_at_298_K_J_per_g_K": 0.301, "mean_on_site_force_constant_N_per_m": {"Gd": 221, "In": 296, "O": 161}, "rms_displacement_along_one_axis_at_298_K_Å": {"Gd": 0.067, "In": 0.08, "O": 0.082}, "rms_displacement_along_one_axis_at_0_K_Å": {"Gd": 0.031, "In": 0.036, "O": 0.056}, "rms_displacement_by_axis_at_298_K_Å": {"Gd": {"a": 0.067, "b": 0.069, "c": 0.065}, "In": {"a": 0.092, "b": 0.083, "c": 0.062}, "O": {"a": 0.086, "b": 0.082, "c": 0.079}}}, "ground_state": {"method": "r²SCAN", "program": "dft", "energy_above_hull_meV_per_atom": 45, "magnetic_order": "antiferromagnetic", "kind_of_order_is_decided_in_this_method": false}, "notes_on_the_results": {"notes": ["The zone's boundary is listed only where a wave doubles the cell. The softest mode there has 49% of its kinetic energy on Gd, 38% on In and 12% on O.", "The forces are those of its calculated antiferromagnetic order at 0 K.", "The remaining notes are on the crystal's structure and ground state.", "Another structure of this formula, one from the Materials Project in space group R-3, lies 37 meV per atom below the crystal.", "The magnetic order is undecided, since the lowest states are too close to rank with confidence.", "The gap depends on the order: in r²SCAN and on the same k-points, another state, with a net moment of 7.0 μB per formula unit, has a gap that is 0.07 eV wider."]}, "run_times": {"this_property": ["r²SCAN single point, 146 runs (spin-polarised): from 29 s (20 atoms, 64 k-points) to 2.1 min (40 atoms, 32 k-points) on 16 vCPUs, summing to 2.7 h.", "PBEsol single point (20 atoms, 36 k-points, spin-polarised): 37 s on 4 vCPUs (AMD EPYC).", "PBEsol single point (20 atoms, 180 k-points, spin-polarised): 30 s on 16 vCPUs (AMD EPYC).", "PBEsol relaxation (20 atoms, 36 k-points, spin-polarised, 6 steps): 18 s on 16 vCPUs (AMD EPYC).", "PBEsol single point with band energies, 2 runs (20 atoms, 180 k-points, spin-polarised): 33 s (bands at 10 k-points) and 57 s (bands at 77 k-points) on 16 vCPUs (AMD EPYC).", "PBEsol DFPT permittivity and Born charges with their ground state (20 atoms, 54 k-points, 360-point k-mesh for the field's response in a reduced basis, spin-polarised): 11 min on 16 vCPUs (AMD EPYC).", "phonopy, phonon spectrum and thermal properties from given force constants (20 atoms): 7 s on 4 vCPUs (Intel Xeon).", "phonopy, phonon density of states from given force constants (20 atoms): 2 s on 4 vCPUs (Intel Xeon).", "phonopy, phonon dispersion from given force constants (20 atoms): 2 s on 4 vCPUs (Intel Xeon).", "Together these used 46 vCPU-hours."]}}